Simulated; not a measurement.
{"formula": "Mg3Cr3O8", "space_group": "R-3m", "property": "magnetic moments under pressure", "method": {"name": "r²SCAN+U (U = 1 eV on Cr), from cells of slightly less and more volume with the shape and atoms relaxed, at 0 K", "program": "dft", "known_error": "In our tests of r²SCAN on three strongly magnetic metals, the net moment's fall with pressure was within 12% of the measured one in two of them, but three times too small in YFe₂, and in 29 crystals whose d ln m/d ln V was 1 or more, another meta-GGA found no magnetic order in half, and typically differed by a factor of two in the rest."}, "notes": ["The remaining notes are on the crystal's structure and ground state.", "r²SCAN+U can choose the wrong magnetic order, or give one to a crystal that really has none."], "caution": "The crystal's structure or ground state is in some doubt; see the notes after the results.", "structure": {"cell": {"a": 5.9, "c": 14.407}, "sites": [["Mg", "3a", 0, 0, 0], ["Mg", "6c", 0, 0, 0.3789], ["Cr", "9d", 0.5, 0, 0.5], ["O", "6c", 0, 0, 0.2405], ["O", "18h", 0.1531, 0.8469, 0.0924]], "relaxed_in": "r²SCAN+U (U = 1 eV on Cr)", "starting_structure": "a calculated one from the Alexandria database"}, "values": {"log_moment_slope_with_log_volume": 0.25, "hydrostatic_bulk_modulus_GPa": 178}, "ground_state": {"method": "r²SCAN+U", "program": "dft", "energy_above_hull_meV_per_atom": 19, "magnetic_order": "ferromagnetic"}, "notes_on_the_results": {"notes": ["With 2% less and more volume (steps of 0.02 in ln V), and the shape and atoms relaxed, in the same magnetic order, the pressure changes by +3.72 and −3.41 GPa, which is a bulk modulus of 178 GPa. Each 1% of volume changes a by 0.31% and c by 0.38%.", "The integral of the spin density's size, which is 0.61 μB per atom, changes by −0.48% when squeezed and by +0.52% when stretched, so d ln m/d ln V is 0.25. The net moment doesn't change.", "The remaining notes are on the crystal's structure and ground state.", "The crystal comes out as a metal with its U, which suits insulators: a U favours moments, and an order of charges or orbitals that would open a gap can be missed."]}, "run_times": {"this_property": ["r²SCAN+U relaxation in a fixed cell, 5 runs (14 atoms, 676 k-points, spin-polarised): from 17 s (2 steps) to 2.2 min (3 steps) on 16 vCPUs (AMD EPYC), summing to 3.5 min."]}}